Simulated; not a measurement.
{"formula": "Na4UHf3S8", "space_group": "R-3m", "property": "electric field gradients and quadrupole couplings", "method": {"name": "r²SCAN", "program": "dft", "known_error": "In our tests on 74 crystals, none a known magnet or with a U, 83 quadrupole couplings lay typically 10% from the measured ones, but small ones can be far off, and in four salts with nearly degenerate d orbitals Fe's Mössbauer splittings were mostly 1.6 to 3 times too large."}, "notes": ["The gradients are for atoms at rest. Vzz is the tensor's principal value of largest size. A coupling is the size of eQVzz/h, for the isotope's tabulated quadrupole moment Q (Stone, IAEA, INDC(NDS)-0833, 2021). A site's number counts its element's sites in the structure's order.", "Spin–orbit coupling is left out, which can move the gradients at and beside U and Hf. In our tests it moved some heavy elements' by next to nothing, and Bi's in Bi₂Se₃ by over half.", "The gradients are those of the magnetic state, whose order, uneven filling of the orbitals or slight distortion can give a site a gradient or an asymmetry that the structure's symmetry forbids. Where it makes a site's atoms differ, the largest is given. An NQR line leaves out the hyperfine field of that order, which would split it.", "The remaining notes are on the crystal's structure and ground state.", "A partly filled 5f shell has several states in r²SCAN, and a calculation can end in one that is up to 0.1 eV per atom above the lowest, with another gap and another ranking of the magnetic orders. In our tests, r²SCAN's volumes for metals with moments on uranium ran from 4% too small to 7% too large.", "DFT can miss strong correlation in the 5f bands of uranium, so the real states at the Fermi level may be quite different.", "r²SCAN can give a metal moments that are too large, or that the real one lacks, and can choose the wrong order."], "caution": "Some of these results are doubtful; see the notes after them.", "values": {"sites": {"Na1": {"Vzz_1e21_V_per_m2": -0.43, "asymmetry": 0.03, "Vzz_axis": "along c", "isotope": "23Na", "quadrupole_coupling_size_MHz": 1.07, "highest_NQR_line_MHz": 0.535}, "Na2": {"Vzz_1e21_V_per_m2": -0.28, "asymmetry": 0.59, "Vzz_axis": "along c", "isotope": "23Na", "quadrupole_coupling_size_MHz": 0.703, "highest_NQR_line_MHz": 0.371}, "U": {"Vzz_1e21_V_per_m2": null}, "Hf": {"Vzz_1e21_V_per_m2": null}, "S1": {"Vzz_1e21_V_per_m2": null}, "S2": {"Vzz_1e21_V_per_m2": -3.38, "asymmetry": 0.1, "isotope": "33S", "quadrupole_coupling_size_MHz": 5.68, "highest_NQR_line_MHz": 2.84}}}, "structure": {"cell": {"a": 7.445, "c": 20.282}, "sites": [["Na", "3a", 0, 0, 0], ["Na", "9e", 0.5, 0, 0], ["U", "3b", 0, 0, 0.5], ["Hf", "9d", 0.5, 0, 0.5], ["S", "6c", 0, 0, 0.2398], ["S", "18h", 0.1582, 0.8418, 0.0906]], "relaxed_in": "r²SCAN", "starting_structure": "a calculated one from the Alexandria database"}, "ground_state": {"method": "r²SCAN", "program": "dft", "energy_above_hull_meV_per_atom": 45, "magnetic_order": "antiferromagnetic"}, "notes_on_the_results": {"notes": ["In 10²¹ V/m², Vzz comes out as +5.29 (asymmetry 0.31) at U. That isn't given as a value, since the f shell may be partly filled, and this calculation can't be relied on for which of its orbitals are filled.", "In 10²¹ V/m², Vzz comes out as −4.1 (asymmetry 0.92) at Hf and −0.06 (asymmetry 0.24) at S1. That isn't given as a value, since it changes much with the k-points.", "At Na2, a coarser mesh of k-points changes the gradient by 6%.", "At S2, a coarser mesh of k-points may change the gradient by up to a quarter, or by 0.04 × 10²¹ V/m² where it is small.", "Where the asymmetry is near 1, Vzz's sign and axis say little.", "The remaining notes are on the crystal's structure and ground state.", "The ground state's moments on uranium are the spins alone, without the orbital moments that spin–orbit coupling brings. The real moments on uranium, and their order, may be quite different, and in many such metals they vanish."]}, "run_times": {"this_property": ["r²SCAN single point with electric field gradients, 2 runs (32 atoms, spin-polarised): 4.3 min (168 k-points) and 9.4 min (80 k-points) on 16 vCPUs (Intel Xeon)."]}}